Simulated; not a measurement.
{"formula": "Pb2MnOsO8", "space_group": "Cmmm", "property": "relaxed structure and formation energy", "method": {"name": "r²SCAN", "program": "dft", "known_error": "On oxides and halides in our tests, it missed measured formation enthalpies by 0.07 eV per atom and volumes by 1% on average. Its competing phases and elements may have used any of our builds. Put on one zero, their energies agreed within 0.13 meV per atom in nine of ten, but about one magnetic run in fifty ended in another state."}, "notes": ["A learned potential took the relaxation's first steps, and DFT finished it. No distortion of lower symmetry was looked for, except any that an order of spins or orbitals brings, so the crystal may be unstable against one.", "The values with spin–orbit coupling rest on a further run, with no atom moved and the spins started along c. All the others leave it out. In our tests on four compounds of Pb, formation energies lay 0.12 eV per atom below measured enthalpies on average without the coupling, and 0.03 below with it.", "The hull is built from a list of measured and predicted phases of these elements, in the same method. Most of those were relaxed by a learned potential and then loosely by DFT, which in a few left the potential's cell as it was.", "In our tests the cohesive energies of 22 transition metals missed by 0.4 eV per atom on average, and a compound carries its elements' errors in proportion.", "Without spin–orbit coupling, which lowers free atoms of Tl, Pb, Bi and Po, the cohesive energy is too high.", "The states at the Fermi level are averaged over about 0.1 eV.", "A label such as O1 counts that element's sites, in the structure's order.", "Our list of phases has no other structure of this formula, so none was compared.", "Without a U, r²SCAN can turn an insulating oxide or halide with moments into a metal.", "r²SCAN can give a metal moments that are too large, or that the real one lacks, and can choose the wrong order."], "caution": "Some of these results are doubtful; see the notes after them.", "values": {"formation_energy_eV_per_atom": -1.194, "energy_above_hull_meV_per_atom": 183, "cohesive_energy_eV_per_atom": 4.5, "band_gap_eV": 0.0, "states_at_fermi_level_per_eV_per_atom": 0.13, "unenhanced_sommerfeld_coefficient_mJ_per_K2_per_mol_of_atoms": 0.31, "density_g_per_cm3": 8.77, "volume_Å3_per_atom": 12.43, "magnetic_order": "antiferromagnetic", "kind_of_order_is_decided_in_this_method": true, "net_moment_μB_per_formula_unit": 0.0, "formation_energy_with_spin_orbit_eV_per_atom": -1.156, "band_gap_with_spin_orbit_eV": 0.0, "states_at_fermi_level_with_spin_orbit_per_eV_per_atom": 0.16, "dimensions_of_bonding": 3, "is_polar": false, "nearest_neighbours_Å": {"Os–O": 1.86, "Mn–O": 1.89, "Pb–O": 2.17}, "neighbours": {"Pb": "6 O (4 at 2.17 and 2 at 2.25 Å) [PbO₆ octahedron, angles 81 to 99°]", "Mn": "6 O (2 at 1.89 and 4 at 2.15 Å, the nearest two 180° apart) [MnO₆ octahedron, uneven bonds, angles 68 to 112°]", "Os": "6 O (2 at 1.86 and 4 at 1.97 Å) [OsO₆ octahedron, angles 75 to 105°]", "O1": "1 Mn at 1.89 Å and 2 Pb at 2.17 Å", "O2": "1 Os at 1.86 Å and 2 Pb at 2.25 Å", "O3": "1 Os at 1.97 Å, 1 Mn at 2.15 Å and 1 Pb at 2.17 Å"}, "shortest_distances_of_other_pairs_Å": {"Pb–Pb": 3.27, "Mn–Os": 3.35, "Pb–Mn": 3.69, "Pb–Os": 3.73}, "lowest_mixture_of_other_formulas": [{"formula": "PbMnO3", "space_group": "R-3", "share_of_atoms": 0.417, "formation_energy_eV_per_atom": -1.769, "structure_is_from": "Alexandria"}, {"formula": "OsO4", "space_group": "C2/c", "share_of_atoms": 0.312, "formation_energy_eV_per_atom": -1.023, "structure_is_from": "the Materials Project"}, {"formula": "Pb3O4", "space_group": "P4_2/mbc", "share_of_atoms": 0.146, "formation_energy_eV_per_atom": -1.166, "structure_is_from": "the Materials Project"}, {"formula": "PbOsO4", "space_group": "P2_1/c", "share_of_atoms": 0.125, "formation_energy_eV_per_atom": -1.198, "structure_is_by_analogy": true}], "energy_above_that_mixture_meV_per_atom": 183}, "structure": {"cell": {"a": 6.625, "b": 6.732, "c": 6.69}, "sites": [["Pb", "4k", 0, 0, 0.2441], ["Mn", "2b", 0.5, 0, 0], ["Os", "2c", 0.5, 0, 0.5], ["O", "4g", 0.2148, 0, 0], ["O", "4h", 0.2199, 0, 0.5], ["O", "8n", 0, 0.3217, 0.266]], "relaxed_in": "r²SCAN", "before_relaxation": {"source": "a calculated one from the Alexandria database", "space_group": "Cmmm", "cell": {"a": 6.821, "b": 6.967, "c": 6.768}, "sites": [["Pb", "4k", 0, 0, 0.2451], ["Mn", "2b", 0.5, 0, 0], ["Os", "2c", 0.5, 0, 0.5], ["O", "4g", 0.2113, 0, 0], ["O", "4h", 0.2237, 0, 0.5], ["O", "8n", 0, 0.3224, 0.277]]}}, "notes_on_the_results": {"notes": ["Through its 6 O, Pb shares edges with 2 Pb, and corners with 4 Mn and 4 Os. Through its 6 O, Mn shares edges with 2 Os, and corners with 8 Pb. Through its 6 O, Os shares edges with 2 Mn, and corners with 8 Pb.", "The formation energy is relative to fcc Pb, antiferromagnetic δ-Mn (lower in r²SCAN than its usual form), hcp Os and O₂ molecules.", "In its magnetic order, a distortion shifts atoms by up to 0.02 Å, which is averaged out in the structure that is given."]}, "run_times": {"relaxation_and_ground_state": ["The learned potential PET-OMat, first guess at the structure, which DFT may not use (12 atoms): 6 s on 4 vCPUs (AMD EPYC).", "r²SCAN single point, 6 runs (12 atoms, spin-polarised): from 7 s (72 k-points) to 9 s (192 k-points, light settings) on 4 vCPUs (AMD EPYC), summing to 48 s.", "r²SCAN single point, 11 runs (spin-polarised): from 5 s (24 atoms, 96 k-points, light settings) to 35 s (48 atoms, 64 k-points, light settings) on 16 vCPUs, summing to 2.3 min.", "r²SCAN relaxation, 7 runs (spin-polarised): from 18 s (12 atoms, 256 k-points, 7 steps) to 1.9 min (48 atoms, 144 k-points, 5 steps) on 16 vCPUs, summing to 8.6 min.", "r²SCAN single point with band energies (48 atoms, 144 k-points, bands at 126 k-points, spin-polarised): 3.7 min on 16 vCPUs (Intel Xeon).", "r²SCAN single point with density of states (48 atoms, 54 k-points, 432-point k-mesh for the density of states, spin-polarised): 2.6 min on 16 vCPUs (Intel Xeon).", "r²SCAN+SOC single point with density of states (48 atoms, 54 k-points, 432-point k-mesh for the density of states): 9.9 min on 16 vCPUs (Intel Xeon).", "Together these used 7.3 vCPU-hours."]}}